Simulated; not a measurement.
{"formula": "PdAu4Zn", "space_group": "C2/m", "property": "electric field gradients and quadrupole couplings", "method": {"name": "r²SCAN", "program": "our DFT code", "known_error": "These runs use's own PAW data, which differ from the ground state's."}, "notes": ["The gradients are for atoms at rest. Vzz is the tensor's principal value of largest size. A coupling is the size of eQVzz/h, for the isotope's tabulated quadrupole moment Q (Stone, IAEA, INDC(NDS)-0833, 2021). A site's number counts its element's sites in the structure's order.", "Spin–orbit coupling is left out, which can move the gradients at and beside Au. In our tests it moved some heavy elements' by next to nothing, and Bi's in Bi₂Se₃ by over half."], "caution": "Some of these results are doubtful; see the notes after them.", "structure": {"cell": {"a": 9.103, "b": 4.016, "c": 5.704, "beta": 108.9}, "sites": [["Pd", "2a", 0, 0, 0], ["Au", "4i", 0.3345, 0, 0.6676], ["Au", "4i", 0.3391, 0, 0.1742], ["Zn", "2c", 0, 0, 0.5]], "relaxed_in": "r²SCAN", "starting_structure": "a calculated one from the Alexandria database"}, "values": {"sites": {"Pd": {"Vzz_1e21_V_per_m2": 3.36, "asymmetry": 0.5, "isotope": "105Pd", "quadrupole_coupling_size_MHz": 53.7, "highest_NQR_line_MHz": 15.4}, "Au1": {"Vzz_1e21_V_per_m2": 6.9, "asymmetry": 0.74, "Vzz_axis": "at 34° to its shortest bond (to Au)", "isotope": "197Au", "quadrupole_coupling_size_MHz": 91.3, "highest_NQR_line_MHz": 49.7}, "Au2": {"Vzz_1e21_V_per_m2": -8.37, "asymmetry": 0.1, "Vzz_axis": "at 89° to its shortest bond (to Zn)", "isotope": "197Au", "quadrupole_coupling_size_MHz": 111, "highest_NQR_line_MHz": 55.4}, "Zn": {"Vzz_1e21_V_per_m2": 0.42, "asymmetry": 0.74, "isotope": "67Zn", "quadrupole_coupling_size_MHz": 1.23, "highest_NQR_line_MHz": 0.339}}}, "ground_state": {"method": "r²SCAN", "program": "our DFT code", "energy_above_hull_meV_per_atom": 32, "magnetic_order": "none"}, "notes_on_the_results": {"notes": ["By Löwdin's projections in our DFT code, Au1's d orbitals hold 9.76 electrons, and dxy + dx²−y² − (dxz + dyz)/2 − dz² is 0.00, with z along the axis of Vzz; Au2's d orbitals hold 9.78 electrons, and dxy + dx²−y² − (dxz + dyz)/2 − dz² is +0.01, with z along the axis of Vzz. These counts move charge from anions to cations, so they compare only between sites with like neighbours, and to about 0.03 electron. A positive imbalance makes Vzz more positive, but uneven p orbitals, which aren't counted, often outweigh it.", "The gradient at Pd is what is left of large parts that cancel. In our repeats of gradients over 0.3 × 10²¹ V/m² that passed our other checks, our DFT code's and VASP's sizes differed by over a quarter at 3 of 36 sites of Pd.", "The gradient at Au1 and Au2 is less sure than the known error says. Those of linear gold(I) were 11 to 38% too small, and those of square-planar gold(III) up to 1.9 mm/s off, most of all where the measured one is near zero.", "At Pd and Zn, a coarser mesh of k-points may change the gradient by up to a quarter, or by 0.04 × 10²¹ V/m² where it is small."]}, "run_times": {"this_property": ["Our DFT code, r²SCAN single point with electric field gradients (6 atoms, 4,080 k-points): 72 s on 16 vCPUs (Intel Xeon).", "Our DFT code, r²SCAN single point with electric field gradients on a coarser k-mesh as a check (6 atoms, 1,944 k-points): 1.8 min on 4 vCPUs (Intel Xeon).", "Our DFT code, r²SCAN single point (6 atoms, 972 k-points): 44 s on 4 vCPUs (AMD EPYC).", "Together these used 29 vCPU-minutes."]}}